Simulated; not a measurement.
{"formula": "K2Si4O9", "space_group": "P6_3/m", "property": "Seebeck coefficient against doping and temperature", "of": {"carriers": "holes"}, "method": {"name": "Boltzmann equation at a constant relaxation time, on r²SCAN's bands with spin–orbit coupling", "program": "The DFT code and BoltzTraP2 26.3.1", "known_error": "In our only tests with gaps over 1 eV in r²SCAN, on three oxides and TiCoSb, whose gaps reach 2.2 eV, it fell short of all 14 measured coefficients, typically by a third. Our checks add no k-points between the lines that a note describes, so a value can occasionally be off by several times what they show, above all where many bands cross near an edge, as in a supercell."}, "notes": ["Each mass is that of one parabolic band with as many holes and the same conductivity or Seebeck coefficient.", "The values without an axis are for grains of all orientations side by side.", "While one sign of carrier conducts, the coefficient depends on how the relaxation time changes with energy, and not on its length. The second set of values has scattering in proportion to the density of states, which in doped crystals missed measurements by more, nearly always falling short, and sometimes had the wrong sign.", "Doping only moves the Fermi level in the static crystal's bands, which is crude at 10²¹ per cm³. Phonon drag and polarons are left out, and whether the crystal can be so doped or so heated isn't calculated.", "The remaining notes are on the crystal's structure and ground state.", "The measured crystal that matches it was made under high pressure, and may be only metastable at normal pressure.", "The gap in r²SCAN is typically 20 to 30% too narrow, by our tests."], "caution": "Some of these results are doubtful; see the notes after them.", "values": {"net_doping_per_cm3": [1e+18, 1e+19, 1e+20, 1e+21], "seebeck_coefficient_microvolt_per_K": {"300 K": [696, 498, 301, 117], "600 K": [766, 568, 370, 176], "900 K": [802, 603, 405, 208]}, "seebeck_coefficient_with_scattering_by_density_of_states_microvolt_per_K": {"300 K": [667, 469, 274, 93], "600 K": [734, 536, 338, 142], "900 K": [771, 572, 374, 177]}, "seebeck_coefficient_by_axis_microvolt_per_K": {"a": {"300 K": [685, 487, 290, 110], "600 K": [758, 560, 362, 170], "900 K": [797, 599, 401, 205]}, "c": {"300 K": [705, 506, 309, 122], "600 K": [772, 573, 375, 179], "900 K": [805, 606, 408, 210]}}, "conductivity_over_relaxation_time_1e18_per_ohm_m_s": {"300 K": [0.011, 0.11, 1.0, 9.5], "600 K": [0.0088, 0.088, 0.88, 8.2], "900 K": [0.0073, 0.073, 0.72, 6.8]}, "conductivity_over_relaxation_time_by_axis_1e18_per_ohm_m_s": {"a": {"300 K": [0.007, 0.07, 0.68, 5.8], "600 K": [0.0054, 0.054, 0.53, 4.8], "900 K": [0.0043, 0.043, 0.43, 3.9]}, "c": {"300 K": [0.018, 0.18, 1.8, 17], "600 K": [0.016, 0.16, 1.6, 15], "900 K": [0.013, 0.13, 1.3, 12]}}, "fermi_level_below_the_valence_band_top_eV": {"300 K": [-0.15, -0.09, -0.03, 0.06], "600 K": [-0.35, -0.23, -0.11, 0.03], "900 K": [-0.57, -0.4, -0.22, -0.02]}, "conductivity_mass_in_electron_masses": {"300 K": [2.7, 2.7, 2.7, 3.0], "600 K": [3.2, 3.2, 3.2, 3.5], "900 K": [3.9, 3.9, 3.9, 4.2]}, "seebeck_mass_in_electron_masses": {"300 K": [4.8, 4.8, 4.8, 4.4], "600 K": [4.1, 4.1, 4.1, 3.9], "900 K": [3.6, 3.6, 3.6, 3.4]}, "highest_power_factor_over_relaxation_time_1e10_W_per_m_K2_s": {"300 K": 14, "600 K": 25, "900 K": 29}, "doping_at_that_power_factor_per_cm3": {"300 K": 5e+20, "600 K": 1e+21, "900 K": 1e+21}, "seebeck_coefficient_at_that_power_factor_microvolt_per_K": {"300 K": 165, "600 K": 176, "900 K": 208}, "gap_of_these_bands_eV": 5.57}, "structure": {"cell": {"a": 6.615, "c": 9.532}, "sites": [["K", "4f", "1/3", "2/3", 0.0569], ["Si", "2b", 0, 0, 0], ["Si", "6h", 0.3652, 0.1307, 0.25], ["O", "6h", 0.4907, 0.4173, 0.25], ["O", "12i", 0.0212, 0.7896, 0.6061]], "relaxed_in": "r²SCAN", "starting_structure": "a measured one from the Crystallography Open Database"}, "ground_state": {"method": "r²SCAN", "program": "dft", "energy_above_hull_meV_per_atom": 0, "magnetic_order": "none"}, "notes_on_the_results": {"notes": ["The bands have a gap of 5.57 eV, against a gap of 5.57 eV without spin–orbit coupling.", "Within 0.3 eV of their top, the valence bands have maxima at M (3 valleys) and at a point near k = (0.18, 0.17, 0) (6 valleys, 0.29 eV lower). Here k is in the reciprocal axes of the conventional cell. Valleys with a barrier of under 15 meV between them count as one. Where two bands cross, the interpolation can make the crossing look like a valley.", "The sums count the calculated bands' states within 1.2 eV of the band edges, with BoltzTraP2's limit on the Fermi function's argument (fd._FD_XMAX) set to 60. For the second set, our script finds the mean squared velocity at each energy in bins of 0.005 meV, on up to eight randomly shifted k-meshes.", "BoltzTraP2 interpolated the bands from 243 k-points that symmetry leaves distinct, and misses further points near the edges by about 1 meV. The crystal's lattice planes lie up to 9.5 Å apart, so each k-point near a band edge was put on a line of 16 across the zone, at right angles to those planes. As a check, the sums were repeated with lines of half as many, and with a Fourier series that is smoother from one line to the next, each time with other random shifts. That changes the given tables of Seebeck coefficients and conductivities by 3% or less, with a coefficient's size taken as at least 86 μV/K and at most 500.", "The highest power factor is sought among the dopings of 10¹⁷ to 10²¹ per cm³ that give the coefficient the carriers' own sign, and leave the Fermi level within 0.5 eV of the gap. At 600 and 900 K it is still rising at one of those limits."]}, "run_times": {"this_property": ["r²SCAN+SOC single point with band energies, 3 runs (30 atoms, 48 k-points): from 15 s (bands at 3 k-points) to 69 s (bands at 113 k-points) on 16 vCPUs (AMD EPYC), summing to 1.9 min.", "r²SCAN+SOC single point with band energies (30 atoms, 48 k-points, bands at 149 k-points): 4.7 min on 16 vCPUs (Intel Xeon).", "BoltzTraP2, band interpolation and Boltzmann transport, 3 runs (30 atoms, 13 bands): from 16 s (243 irreducible k-points) to 18 s (143 irreducible k-points) on 4 vCPUs (AMD EPYC), summing to 52 s.", "BoltzTraP2, band interpolation and search for valleys (30 atoms, 13 bands, 100 irreducible k-points): 3 s on 4 vCPUs (AMD EPYC).", "Together these used 1.8 vCPU-hours."]}}